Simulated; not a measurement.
{"formula": "Ga27As25N2", "space_group": "P1", "property": "relaxed structure and formation energy", "method": {"name": "r²SCAN", "program": "dft", "known_error": "On compounds other than oxides and halides in our tests, it missed measured formation enthalpies by 0.06 eV per atom and volumes by 1.6% on average. Its competing phases and elements may have used any of our builds. Put on one zero, their energies agreed within 0.13 meV per atom in nine of ten, but about one magnetic run in fifty ended in another state."}, "notes": ["A learned potential took the relaxation's first steps, and DFT finished it. No distortion of lower symmetry was looked for, except any that an order of spins or orbitals brings, so the crystal may be unstable against one.", "The hull is built from a list of measured and predicted phases of these elements, in the same method. Most of those were relaxed by a learned potential and then loosely by DFT, which in a few left the potential's cell as it was.", "A label such as Ga1 counts that element's sites, in the structure's order.", "The formation energy is relative to α-Ga, black As (not its usual form) and N₂ molecules.", "Our list of phases has no other structure of this formula, so none was compared."], "caution": "Some of these results are doubtful; see the notes after them.", "structure": {"cell": {"a": 6.827, "b": 11.843, "c": 16.241, "alpha": 108.83, "beta": 94.22, "gamma": 106.66}, "sites": [["Ga", "1a", 0, 0, 0], ["Ga", "1a", 0.005, 0.7771, 0.5766], ["Ga", "1a", 0.0441, 0.2537, 0.4523], ["Ga", "1a", 0.0699, 0.5144, 0.889], ["Ga", "1a", 0.1243, 0.7805, 0.3456], ["Ga", "1a", 0.1499, 0.0234, 0.7582], ["Ga", "1a", 0.1917, 0.2962, 0.2286], ["Ga", "1a", 0.2126, 0.5562, 0.6735], ["Ga", "1a", 0.2591, 0.812, 0.1152], ["Ga", "1a", 0.3182, 0.0823, 0.5838], ["Ga", "1a", 0.3308, 0.3274, 0.9962], ["Ga", "1a", 0.3931, 0.5933, 0.4576], ["Ga", "1a", 0.4009, 0.8521, 0.8919], ["Ga", "1a", 0.4479, 0.1089, 0.3432], ["Ga", "1a", 0.4815, 0.3498, 0.7583], ["Ga", "1a", 0.505, 0.9001, 0.6687], ["Ga", "1a", 0.5244, 0.6267, 0.2271], ["Ga", "1a", 0.5962, 0.1507, 0.1204], ["Ga", "1a", 0.6149, 0.3805, 0.5745], ["Ga", "1a", 0.6612, 0.6576, 0.997], ["Ga", "1a", 0.7141, 0.9264, 0.4518], ["Ga", "1a", 0.7398, 0.1815, 0.8907], ["Ga", "1a", 0.7899, 0.4508, 0.3529], ["Ga", "1a", 0.8084, 0.7045, 0.7774], ["Ga", "1a", 0.8335, 0.2269, 0.6674], ["Ga", "1a", 0.8549, 0.9579, 0.2239], ["Ga", "1a", 0.9289, 0.4808, 0.1194], ["As", "1a", 0.0148, 0.3787, 0.9766], ["As", "1a", 0.0763, 0.6492, 0.4355], ["As", "1a", 0.0883, 0.9002, 0.8571], ["As", "1a", 0.1325, 0.1536, 0.3103], ["As", "1a", 0.1541, 0.406, 0.748], ["As", "1a", 0.2092, 0.6773, 0.203], ["As", "1a", 0.2795, 0.1946, 0.0863], ["As", "1a", 0.3216, 0.4477, 0.5386], ["As", "1a", 0.3472, 0.7101, 0.9742], ["As", "1a", 0.3971, 0.9792, 0.4354], ["As", "1a", 0.4203, 0.222, 0.8521], ["As", "1a", 0.4722, 0.4912, 0.3146], ["As", "1a", 0.4891, 0.755, 0.7508], ["As", "1a", 0.5375, 0.0068, 0.2018], ["As", "1a", 0.6102, 0.5227, 0.0847], ["As", "1a", 0.6573, 0.7968, 0.542], ["As", "1a", 0.6817, 0.0472, 0.9783], ["As", "1a", 0.7248, 0.3015, 0.4318], ["As", "1a", 0.7456, 0.5539, 0.8536], ["As", "1a", 0.8043, 0.8224, 0.3113], ["As", "1a", 0.819, 0.0811, 0.747], ["As", "1a", 0.8753, 0.3468, 0.2084], ["As", "1a", 0.8992, 0.5998, 0.6399], ["As", "1a", 0.942, 0.8552, 0.0813], ["As", "1a", 0.9883, 0.1222, 0.5424], ["N", "1a", 0.2452, 0.9448, 0.6452], ["N", "1a", 0.5618, 0.2589, 0.6445]], "relaxed_in": "r²SCAN", "before_relaxation": {"source": "a calculated one from the Open Quantum Materials Database", "space_group": "P1", "cell": {"a": 6.914, "b": 11.996, "c": 16.452, "alpha": 108.84, "beta": 94.2, "gamma": 106.66}, "sites": [["Ga", "1a", 0, 0, 0], ["Ga", "1a", 0.006, 0.7785, 0.5768], ["Ga", "1a", 0.0446, 0.2534, 0.4523], ["Ga", "1a", 0.0698, 0.514, 0.8887], ["Ga", "1a", 0.1252, 0.7807, 0.3457], ["Ga", "1a", 0.1509, 0.0235, 0.7582], ["Ga", "1a", 0.1921, 0.2965, 0.2289], ["Ga", "1a", 0.2111, 0.5562, 0.6736], ["Ga", "1a", 0.2596, 0.8118, 0.115], ["Ga", "1a", 0.3184, 0.0825, 0.584], ["Ga", "1a", 0.3308, 0.3274, 0.9964], ["Ga", "1a", 0.3941, 0.5936, 0.458], ["Ga", "1a", 0.4007, 0.8523, 0.8919], ["Ga", "1a", 0.4486, 0.109, 0.3432], ["Ga", "1a", 0.4816, 0.3492, 0.7581], ["Ga", "1a", 0.5048, 0.9005, 0.6691], ["Ga", "1a", 0.5251, 0.6268, 0.227], ["Ga", "1a", 0.5968, 0.1513, 0.121], ["Ga", "1a", 0.614, 0.3797, 0.5745], ["Ga", "1a", 0.6613, 0.657, 0.9965], ["Ga", "1a", 0.7143, 0.9265, 0.4517], ["Ga", "1a", 0.7402, 0.1816, 0.8909], ["Ga", "1a", 0.7906, 0.4516, 0.3537], ["Ga", "1a", 0.8084, 0.704, 0.7766], ["Ga", "1a", 0.8328, 0.2264, 0.6675], ["Ga", "1a", 0.8556, 0.9575, 0.2235], ["Ga", "1a", 0.9294, 0.481, 0.1198], ["As", "1a", 0.015, 0.3788, 0.9767], ["As", "1a", 0.0776, 0.6498, 0.436], ["As", "1a", 0.0878, 0.9, 0.857], ["As", "1a", 0.1329, 0.1534, 0.3102], ["As", "1a", 0.1538, 0.4055, 0.7477], ["As", "1a", 0.2099, 0.6775, 0.2031], ["As", "1a", 0.2796, 0.1946, 0.0864], ["As", "1a", 0.3213, 0.4477, 0.539], ["As", "1a", 0.3473, 0.7098, 0.9738], ["As", "1a", 0.3976, 0.9795, 0.4354], ["As", "1a", 0.4208, 0.2221, 0.8523], ["As", "1a", 0.4729, 0.4916, 0.3149], ["As", "1a", 0.4887, 0.7548, 0.7508], ["As", "1a", 0.538, 0.0066, 0.2017], ["As", "1a", 0.6108, 0.5226, 0.0846], ["As", "1a", 0.6576, 0.7976, 0.5423], ["As", "1a", 0.6817, 0.0474, 0.9787], ["As", "1a", 0.7253, 0.3014, 0.432], ["As", "1a", 0.7458, 0.5537, 0.8531], ["As", "1a", 0.8051, 0.8224, 0.3112], ["As", "1a", 0.8194, 0.081, 0.7471], ["As", "1a", 0.8759, 0.3474, 0.2091], ["As", "1a", 0.8981, 0.5995, 0.6388], ["As", "1a", 0.9421, 0.8547, 0.0809], ["As", "1a", 0.9881, 0.1222, 0.5425], ["N", "1a", 0.246, 0.9454, 0.6456], ["N", "1a", 0.5619, 0.2586, 0.6447]]}}, "values": {"formation_energy_eV_per_atom": -0.41, "energy_above_hull_meV_per_atom": 58, "cohesive_energy_eV_per_atom": 3.34, "band_gap_eV": 0.47, "density_g_per_cm3": 5.37, "volume_Å3_per_atom": 21.68, "magnetic_order": "none", "dimensions_of_bonding": 3, "is_polar": true, "nearest_neighbours_Å": {"Ga–N": 2.02, "Ga–As": 2.4}, "neighbours": {"Ga1, Ga3, Ga4, Ga5, Ga7, Ga8, Ga9, Ga13, Ga14, Ga17, Ga18, Ga20, Ga21, Ga22, Ga24, Ga26 and Ga27": "4 As at 2.40 to 2.46 Å [GaAs₄ tetrahedron, angles 103 to 115°]", "Ga2, Ga6, Ga15, Ga16, Ga19 and Ga25": "1 N at 2.02 to 2.08 Å and 3 As at 2.45 to 2.58 Å [GaNAs₃ tetrahedron, angles 97 to 121°]", "Ga10": "2 N at 2.13 Å (122° apart) and 2 As at 2.50 and 2.52 Å [GaN₂As₂ tetrahedron, angles 102 to 122°]", "Ga11, Ga12 and Ga23": "4 As at 2.43 to 2.49 Å [GaAs₄ tetrahedron, angles 103 to 114°]", "As1, As2, As3, As5, As7, As8, As10, As11, As13, As15, As16, As18, As19, As22 and As24": "4 Ga at 2.42 to 2.52 Å", "As4, As6, As9, As12, As14, As17 and As20": "4 Ga at 2.42 to 2.44 Å", "As21, As23 and As25": "4 Ga at 2.40 to 2.58 Å", "N1 and N2": "4 Ga at 2.02 to 2.13 Å"}, "shortest_distances_of_other_pairs_Å": {"Ga–Ga": 3.25}, "lowest_mixture_of_other_formulas": [{"formula": "GaAs", "space_group": "F-43m", "share_of_atoms": 0.926, "formation_energy_eV_per_atom": -0.454, "structure_is_from": "the Materials Project"}, {"formula": "GaN", "space_group": "P6_3mc", "share_of_atoms": 0.074, "formation_energy_eV_per_atom": -0.653, "structure_is_from": "the Materials Project"}], "energy_above_that_mixture_meV_per_atom": 58}, "notes_on_the_results": {"notes": ["Through its 2 to 4 As and 0 to 2 N, each Ga shares corners with 12 Ga (Ga–As/N–Ga 102 to 130°).", "No moments survive from a start with parallel spins.", "Whether the band gap is direct is left open, since the calculated cell is nearly 27 copies of a smaller one, whose bands it folds together.", "In r²SCAN, a gap as narrow as this crystal's is often half the real one, or less."]}, "run_times": {"relaxation_and_ground_state": ["The learned potential PET-MAD, first guess at the structure, which DFT may not use (54 atoms): 10 s on 4 vCPUs (Intel Xeon).", "r²SCAN single point, 2 runs (54 atoms): 94 s (12 k-points, spin-polarised) and 2.5 min (48 k-points) on 16 vCPUs (AMD EPYC).", "r²SCAN relaxation (54 atoms, 24 k-points, 4 steps): 98 s on 16 vCPUs (AMD EPYC).", "r²SCAN single point with band energies, 2 runs (54 atoms, 24 k-points): 1.7 min (bands at 7 k-points) and 3.3 min (bands at 109 k-points) on 16 vCPUs.", "Together these used 2.8 vCPU-hours."]}}